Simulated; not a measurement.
{"formula": "SnNb(PO4)3", "space_group": "R3c", "property": "effective masses", "method": {"name": "r²SCAN without spin–orbit coupling or phonons, as the bare bands' conductivity masses, averaged over each edge's carriers at 300 K", "program": "The DFT code and BoltzTraP2 26.3.1", "known_error": "We have no test on bands as narrow as its holes', whose masses depend strongly on the functional, and whose real carriers often hop as small polarons, while in our tests the electrons' masses of 12 semiconductors were 8% off HSE06's."}, "notes": ["A carrier's mass is the harmonic mean over directions.", "The distance to the next band is the least at one k-point, among the states within 0.1 eV of the edge.", "A density-of-states mass gives the effective density of states at 300 K, and can lie under the conductivity mass where a band isn't parabolic.", "Coordinates of k are in the reciprocal axes of the conventional cell.", "The remaining notes are on the crystal's structure and ground state.", "In a wide-gap oxide of Ti, V, Nb, Ta, Mo or W, the gap in r²SCAN is typically 0 to 15% below the measured edge of absorption, by our tests."], "values": {"electron_mass_mₑ": 2.9, "electron_masses_by_direction_mₑ": {"in the ab plane": 3.0, "along c": 2.7}, "electron_density_of_states_mass_mₑ": 6.6, "effective_density_of_conduction_states_at_300_K_per_cm3": 4.2e+20, "conduction_bottom_at": "zone-boundary point k = (0, 0.5, 1)", "distance_to_the_next_conduction_band_eV": 0.02, "hole_mass_mₑ": 4.8, "hole_masses_by_direction_mₑ": {"in the ab plane": 4.1, "along c": 7.0}, "hole_density_of_states_mass_mₑ": 3.7, "effective_density_of_valence_states_at_300_K_per_cm3": 1.8e+20, "valence_top_at": "Γ", "distance_to_the_next_valence_band_eV": 0.04}, "structure": {"cell": {"a": 8.679, "c": 22.461}, "sites": [["Sn", "6a", 0, 0, -0.0006], ["Nb", "6a", 0, 0, 0.2125], ["P", "18b", 0.0028, 0.2862, 0.1044], ["O", "18b", 0.0368, 0.2013, 0.7609], ["O", "18b", 0.0392, 0.209, 0.0493], ["O", "18b", 0.1575, 0.4716, 0.1132], ["O", "18b", 0.1666, 0.4689, 0.8259]], "relaxed_in": "r²SCAN", "starting_structure": "a calculated one from the Materials Project"}, "ground_state": {"method": "r²SCAN", "program": "dft", "energy_above_hull_meV_per_atom": 0, "magnetic_order": "none"}, "run_times": {"this_property": ["r²SCAN single point with band energies, 5 runs (34 atoms, 25 k-points): from 30 s (bands at 19 k-points) to 2.3 min (bands at 320 k-points) on 16 vCPUs, summing to 7.5 min.", "BoltzTraP2, band interpolation and Boltzmann transport (34 atoms, 13 bands, 313 irreducible k-points): 5 s on 4 vCPUs (AMD EPYC).", "Together these used 2.0 vCPU-hours."]}}